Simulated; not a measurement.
{"formula": "Y2MgRh4Si3", "space_group": "P-4m2", "property": "electric field gradients and quadrupole couplings", "method": {"name": "r²SCAN", "program": "dft", "known_error": "In our tests on 74 crystals, 83 quadrupole couplings of various elements lay typically 10% from the measured ones, and within 25% four times in five, though small ones can be far off."}, "notes": ["The gradients are for atoms at rest. Vzz is the tensor's principal value of largest size. A coupling is the size of eQVzz/h, for the isotope's tabulated quadrupole moment Q (Stone, IAEA, INDC(NDS)-0833, 2021). A site's number counts its element's sites in the structure's order."], "values": {"sites": {"Y": {"Vzz_1e21_V_per_m2": 3.61, "asymmetry": 0.18}, "Mg": {"Vzz_1e21_V_per_m2": 0.29, "asymmetry": 0.0, "Vzz_axis": "along c", "isotope": "25Mg", "quadrupole_coupling_size_MHz": 1.39, "highest_NQR_line_MHz": 0.418}, "Rh1": {"Vzz_1e21_V_per_m2": 2.08, "asymmetry": 0.0}, "Rh2": {"Vzz_1e21_V_per_m2": 2.51, "asymmetry": 0.0}, "Rh3": {"Vzz_1e21_V_per_m2": 9.82, "asymmetry": 0.23}, "Si1": {"Vzz_1e21_V_per_m2": -0.42, "asymmetry": 0.0}, "Si2": {"Vzz_1e21_V_per_m2": -2.01, "asymmetry": 0.15}}}, "structure": {"cell": {"a": 4.068, "c": 10.214}, "sites": [["Y", "2g", 0, 0.5, 0.2556], ["Mg", "1a", 0, 0, 0], ["Rh", "1c", 0.5, 0.5, 0.5], ["Rh", "1d", 0, 0, 0.5], ["Rh", "2g", 0, 0.5, 0.8558], ["Si", "1b", 0.5, 0.5, 0], ["Si", "2g", 0, 0.5, 0.6246]], "relaxed_in": "r²SCAN", "starting_structure": "a guess, made by putting other elements into a known structure and scaling its cell"}, "ground_state": {"method": "r²SCAN", "program": "dft", "energy_above_hull_meV_per_atom": 32, "magnetic_order": "none"}, "notes_on_the_results": {"notes": ["At Y, Rh1, Rh2, Rh3, Si1 and Si2, a coarser mesh of k-points may change the gradient by up to a quarter, or by 0.04 × 10²¹ V/m² where it is small."]}, "run_times": {"this_property": ["r²SCAN single point with electric field gradients, 2 runs (10 atoms): 14 s (1,152 k-points) and 20 s (2,312 k-points) on 16 vCPUs (AMD EPYC)."]}}